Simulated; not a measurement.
{"formula": "Ni3Te2", "space_group": "R32", "property": "Bader charges", "method": {"name": "r²SCAN, with Bader's analysis of the density", "program": "our DFT code", "known_error": "In our tests on over 100 crystals, our DFT code's and VASP's mean charges of an element differed by 0.01 e in the median, and by about 0.3 e at most, in perchlorates, where our DFT code's match a calculation with all the electrons."}, "notes": ["A Bader charge is not an oxidation state: in a salt it's usually smaller, and in an alloy it also counts how the atoms share the space.", "Our own script averages the atoms' charges, and gives any maximum of the density on a bond between two like atoms of a non-metal or metalloid to those atoms.", "Electrons between the atoms, as in an electride, count as an atom's unless the density has a maximum there.", "The values leave out spin–orbit coupling."], "structure": {"cell": {"a": 6.334, "c": 7.592}, "sites": [["Ni", "9d", 0.2408, 0, 0], ["Te", "6c", 0, 0, 0.2643]], "relaxed_in": "r²SCAN", "starting_structure": "a calculated one from the Alexandria database"}, "values": {"mean_charges_e": {"Ni": 0.04, "Te": -0.07}, "mean_basin_volumes_Å3": {"Ni": 13.2, "Te": 24.2}}, "ground_state": {"method": "r²SCAN", "program": "our DFT code", "energy_above_hull_meV_per_atom": 0, "magnetic_order": "none"}, "run_times": {"this_property": ["Our DFT code, r²SCAN single point with Bader charges (5 atoms, 1,024 k-points): 29 s on 4 vCPUs (AMD EPYC)."]}}